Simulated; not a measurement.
{"formula": "HfVO4F", "space_group": "C2/m", "property": "band gap", "method": {"name": "HSE06, without phonons or spin–orbit coupling, but for the values that name the coupling", "program": "dft"}, "notes": ["HSE06's band edges were sought on its k-mesh, at points where the ground state's bands lie at or near their edges, and where its own levels pointed to a narrower gap. So a place that symmetry doesn't fix is usually taken from those bands, and is only rough.", "The change that spin–orbit coupling makes to the gap is from HSE06 made self-consistent with it.", "Coordinates of k are in the reciprocal axes of the conventional cell."], "values": {"band_gap_eV": 4.3, "gap_type": "indirect", "valence_top_at": "near k = (0, 0.22, 0)", "conduction_bottom_at": "zone-boundary point k = (0, 0, 0.5)", "least_direct_gap_eV": 4.47, "least_direct_gap_at": "near k = (0.03, 0, −0.33)", "band_gap_with_spin_orbit_eV": 4.29, "least_direct_gap_with_spin_orbit_eV": 4.47}, "structure": {"cell": {"a": 8.967, "b": 6.745, "c": 6.49, "beta": 108.62}, "sites": [["Hf", "4i", 0.2147, 0, 0.1036], ["V", "4i", 0.3473, 0, 0.7097], ["O", "4i", 0.2523, 0, 0.4434], ["O", "4i", 0.4573, 0, 0.2341], ["O", "8j", 0.2071, 0.3079, 0.1509], ["F", "4i", 0.0158, 0, 0.8301]], "relaxed_in": "r²SCAN", "starting_structure": "a calculated one from the Alexandria database"}, "ground_state": {"method": "r²SCAN", "program": "dft", "energy_above_hull_meV_per_atom": 10, "band_gap_eV": 3.15, "band_gap_with_spin_orbit_eV": 3.15, "magnetic_order": "none"}, "notes_on_the_results": {"on_the_method": {"known_error": "In our tests on 35 oxides of early transition metals to which it gave over 4 eV, HSE06's gap was always wider than the measured one, mostly an edge of absorption, by 1.0 eV on average."}}, "run_times": {"this_property": ["HSE06 single point with band energies, 2 runs (14 atoms): 12 s (3×3×3 k-mesh, bands at 3 k-points) and 13 s (30 k-points, bands at 7 k-points) on 16 vCPUs (AMD EPYC).", "HSE06+SOC single point with band energies (14 atoms, 3×3×3 k-mesh, bands at 3 k-points): 96 s on 16 vCPUs (AMD EPYC).", "Together these used 32 vCPU-minutes."]}}